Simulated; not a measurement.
{"formula": "CdTeO3", "space_group": "Pnma", "property": "the gap and the moments in a hybrid functional", "method": {"name": "a hybrid functional, starting from the crystal as relaxed in r²SCAN", "program": "dft", "settings": {"hybrid": "PBE0"}, "run_in": "PBE0", "as_run": ["The DFT code calculated the crystal as relaxed in r²SCAN, with no atom moved, in PBE0, which has 25% exact exchange at every range, with the rest of exchange and correlation from PBE."], "in_general": "Bands and any moments are made self-consistent in the hybrid from the ground state's magnetic order, with atoms held and without spin–orbit coupling. The less a crystal screens, the more exact exchange it needs. In our tests against 125 nonmagnetic solids' measured gaps, HSE06 was mostly nearer where PBE0 gave under 5 eV, which averaged 0.5 too wide. PBE0 was nearer above. Beyond 6.5 eV both fell short. The DFT code gives the levels and the moments, and our own scripts find the band edges among them."}, "notes": ["The DFT code calculated the crystal as relaxed in r²SCAN, with no atom moved, in PBE0, which has 25% exact exchange at every range, with the rest of exchange and correlation from PBE."], "values": {"band_gap_by_PBE0_in_eV": 4.55}, "structure": {"cell": {"a": 7.493, "b": 14.566, "c": 11.082}, "sites": [["Cd", "8d", 0.0346, 0.0008, 0.2331], ["Cd", "8d", 0.216, 0.1327, 0.9781], ["Te", "4c", 0.1935, 0.25, 0.2311], ["Te", "4c", 0.4218, 0.25, 0.7304], ["Te", "8d", 0.1947, 0.085, 0.5008], ["O", "4c", 0.1543, 0.25, 0.8522], ["O", "4c", 0.3479, 0.25, 0.0971], ["O", "8d", 0.0195, 0.6501, 0.3327], ["O", "8d", 0.0569, 0.1519, 0.1712], ["O", "8d", 0.083, 0.5965, 0.0772], ["O", "8d", 0.1358, 0.5207, 0.5915], ["O", "8d", 0.2338, 0.5085, 0.8685]], "relaxed_in": "r²SCAN", "starting_structure": "a measured one from the Crystallography Open Database"}, "notes_on_the_results": {"notes": ["Band gap (PBE0): 4.55 eV, indirect, from Γ to a point near k = (0.29, 0, 0). At their nearest, the two edges' k-points lie 0.24 Å⁻¹ apart. The least direct gap is 4.65 eV, at a point near k = (0.19, 0, 0). r²SCAN's own gap is 3.07 eV, and its least direct gap is 3.16 eV. Here k is in the reciprocal axes of the conventional cell."]}, "run_times": {"this_calculation": ["PBE0 single point with band energies (80 atoms, 4 k-points, bands at 3 k-points): 58 s on 32 vCPUs (AMD EPYC)."]}}